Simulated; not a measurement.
{"formula": "Ba3In2O5Cl2", "space_group": "I4/mmm", "property": "lattice thermal conductivity", "of": {"temperature_K": 600}, "method": {"name": "the phonons' Boltzmann equation by relaxation times, with three-phonon and isotope scattering, and wave-like tunnelling between branches, on forces from r²SCAN", "program": "The DFT code and phono3py 4.13, with our own scripts for the force constants", "known_error": "In our tests near 300 K, some in PBEsol, crystals that were too anharmonic for this method or had imaginary modes came out at 0.3 to 4 times the measured value."}, "notes": ["An element's sites are numbered in the order in which the structure lists them.", "Wavevectors q are in the reciprocal axes of the conventional cell.", "The remaining notes are on the crystal's structure and ground state.", "The gap of an oxide of Zn, Cd, In or tetravalent Sn in r²SCAN is often half the real one."], "caution": "Some of these results are doubtful; see the notes after them.", "values": {"conductivity_W_per_m_K": null}, "structure": {"cell": {"a": 4.254, "c": 25.125}, "sites": [["Ba", "2a", 0, 0, 0], ["Ba", "4e", 0, 0, 0.1605], ["In", "4e", 0, 0, 0.4177], ["O", "2b", 0, 0, 0.5], ["O", "8g", 0, 0.5, 0.0933], ["Cl", "4e", 0, 0, 0.2952]], "relaxed_in": "r²SCAN", "starting_structure": "a measured one from the Crystallography Open Database"}, "ground_state": {"method": "r²SCAN", "program": "dft", "energy_above_hull_meV_per_atom": 0, "magnetic_order": "none"}, "notes_on_the_results": {"notes": ["The conductivity isn't settled, since the fitted force constants give imaginary phonons, among them one of 37i cm⁻¹ at q = (1/2, 1/2, 0) (in the Brillouin zone of I4/mmm), with 86% of its kinetic energy on O (59% on O1 and 27% on O2) and 10% on Ba (10% on Ba1), so the crystal may be unstable at 0 K in this method, though the error from the fit or the k-points can be as large in a soft mode.", "With the imaginary modes simply left out, phono3py gives 0.82 W/(m K) at 600 K, as a mean over directions, with principal values from 0.70 to 0.88. That is by relaxation times and tunnelling, and without four-phonon scattering. It may be far off, and counts as no value. In our test in DFT, five real crystals with modes of up to 110i cm⁻¹ came out at 0.3 to 1.9 times their measured conductivities.", "Its harmonic spectrum, by frozen waves, leaves it unsettled whether any mode is imaginary. The lowest came out at 9i cm⁻¹ at q = (1/2, 1/2, 0)."]}, "run_times": {"this_property": ["Drawing of randomly displaced supercells: 2 s on 4 vCPUs (AMD EPYC).", "r²SCAN single point, 20 runs: from 7 s (60 atoms, 4 k-points) to 14 s (60 atoms, 2×2×2 k-mesh) on 16 vCPUs (AMD EPYC), summing to 3.0 min.", "r²SCAN single point, 60 runs: from 10 s (36 atoms, 4 k-points) to 25 s (48 atoms, 6 k-points) on 4 vCPUs (AMD EPYC), summing to 17 min.", "r²SCAN DFPT permittivity and Born charges with their ground state (12 atoms, 100 k-points, further k-points of its own for the field's response): 15 s on 16 vCPUs (AMD EPYC).", "phono3py, harmonic phonons, after a fit of force constants to given forces (12 atoms, 726 q-points): 36 s on 16 vCPUs (Intel Xeon).", "phono3py, phonon Boltzmann transport by relaxation times with three-phonon scattering, after a fit of force constants to given forces (12 atoms, 726 q-points): 2.2 min on 16 vCPUs (Intel Xeon).", "Together these used 2.7 vCPU-hours."]}}